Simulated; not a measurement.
{"formula": "EuSeO3", "space_group": "Pnma", "property": "magnetic ground state among collinear orders", "method": {"name": "r²SCAN", "program": "dft", "known_error": "On compounds whose moments are Eu's in our tests, it told rightly whether a magnet has a net moment or is an antiferromagnet in 40 of 65, gave a net moment to 25 of the 51 antiferromagnets, and gave moments to all 6 that have no magnetic order. Its competing phases and elements may have used any of our builds. Put on one zero, their energies agreed within 0.13 meV per atom in nine of ten, but about one magnetic run in fifty ended in another state."}, "notes": ["The moments are spins alone, and a site's is that within a sphere whose radius is about 0.4 of its atom's shortest bond.", "r²SCAN can make the volume of a compound of divalent Eu 5% too small.", "r²SCAN puts europium's filled 4f states too high, so the real gap may be much wider than r²SCAN's."], "caution": "Some of these results are doubtful; see the notes after them.", "values": {"magnetic_order": "ferromagnetic", "kind_of_order_is_decided_in_this_method": true, "net_moment_μB_per_formula_unit": 7.0, "magnetisation_T": 1.1, "site_moments_μB": {"Eu": 6.76}, "list_of_orders": [{"order": "parallel spins", "energy_meV_per_magnetic_atom": 0}, {"order": "spins opposed in none of the Eu–Eu pairs at 4.30 Å and all at 4.59 Å", "energy_meV_per_magnetic_atom": 1.2}, {"order": "spins opposed in half of the Eu–Eu pairs at 4.30 Å and half at 4.59 Å", "energy_meV_per_magnetic_atom": 1.2}, {"order": "spins opposed in half of the Eu–Eu pairs at 4.30 Å and all at 4.59 Å", "energy_meV_per_magnetic_atom": 1.4}, {"order": "spins opposed in all of the Eu–Eu pairs at 4.30 Å and none at 4.59 Å", "energy_meV_per_magnetic_atom": 1.6}]}, "structure": {"cell": {"a": 12.367, "b": 5.418, "c": 4.441}, "sites": [["Eu", "4c", 0.1492, 0.25, 0.0367], ["Se", "4c", 0.4226, 0.25, 0.0035], ["O", "4c", 0.4438, 0.25, 0.624], ["O", "8d", 0.1665, 0.5097, 0.5404]], "relaxed_in": "r²SCAN", "starting_structure": "a calculated one from the Open Quantum Materials Database"}, "ground_state": {"method": "r²SCAN", "program": "dft", "energy_above_hull_meV_per_atom": 39}, "notes_on_the_results": {"notes": ["By their coarse meshes of k-points, the list's energies can be several meV off.", "This is the lowest state found from 13 collinear starts. The list's distances and energies, per Eu, are from rougher runs with fewer k-points, on the structure relaxed from parallel spins. With the full k-points, and relaxed only where that promised a gain, the best other state (spins opposed in half of the pairs at 4.30 Å and half at 4.59 Å) lies 1.2 meV per Eu higher. The list leaves out further states, from +1.9 up."]}}